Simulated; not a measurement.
{"material": "amorphous SiO₂/largely crystalline HfO₂ with an oxide layer of 75% Ba and 25% Y", "family": "dipole layers between amorphous silica and largely crystalline hafnia", "design": {"dopant": "Ba", "codopant": "Y", "share": 25}, "added_cations_1e14_per_cm2": {"Ba": 5.44, "Y": 1.81}, "method": "Learned potentials made this structure. NEP89 quenched the two films, and PET-MAD relaxed them, and then, with every mass set to 25 u, melted the middle of the stack at 5000 K, held it at 3200 K for 4.5 ps, cooled it to 1400 K in 9 ps and then to 100 K, and relaxed it. r²SCAN at 500 eV (PAW, Γ point, dipole correction) then relaxed it for up to 12 steps, towards 0.12 eV/Å. Atoms tagged 0 stayed where the potentials put them, and those tagged 2 moved as one body. The undoped stacks' and crystalline oxides' values were calculated beforehand in the DFT code, with the same PAW files. A threshold shift is the vacuum step of a blank, which is the same stack with a layer of HfO₂, less this stack's.", "check_against_measurements": "This method missed its check: for six elements, differences between mean shifts were 0.32 V off, where 0.25 was allowed and predicting no change gives 0.44. That supports a large change's direction, and not its size. The other quantities are unchecked. No measured shift was compared for Ba. Measured with Y alone, in other stacks: −0.14 V for 0.1 nm of its oxide, and −0.22 V for 0.7 nm (Zheng et al., IEEE Transactions on Electron Devices, 2022).", "limits": "There is no silicon channel, gate metal or fixed charge, and the layer was put at the interface by hand. The potentials have no explicit long-range electrostatics. PET-MAD's energies favour large dipoles more than r²SCAN's do, so it probably exaggerates differences between layers. The slab's free faces can set its gap. The melt's height is fixed by an assumed volume for each oxide, which the added thickness mostly repeats.", "note": "This is one small glass. Its step scatters from glass to glass by 0.6 to 1.2 V, depending on the layer, so only the mean of many is a prediction. A state's shares are as the DFT code divides it among the atoms, and another division would give other shares.", "zero_of_the_shifts": "The blank only adds HfO₂ to HfO₂, which should shift nothing, yet its vacuum step lies 0.26 ± 0.05 V from that of the stack with no layer, for an unknown cause. So the zero of these shifts is unsure by about that much, and those from the blank were mostly more negative than the measured ones.", "threshold_shift_of_all_cells_V": {"mean": -1.22, "standard_error": 0.086, "cells": 128, "mean_from_the_stack_with_no_layer": -0.955}, "r2SCAN": {"vacuum_step_hafnia_less_silica_eV": -0.136, "slab_gap_eV": 4.105, "highest_filled_state_shares": {"O": 0.95, "Si": 0.0, "Hf": 0.03, "Y": 0.0, "Ba": 0.01}, "lowest_empty_state_shares": {"O": 0.62, "Si": 0.23, "Hf": 0.04, "Y": 0.05, "Ba": 0.05}, "threshold_shift_V": -1.567, "largest_force_left_eV_per_angstrom": 0.227, "dopants": {"Ba": {"effective_coordination_number": 5.64, "oxygen_bond_angstrom": 2.696, "share_of_its_oxygens_on_Si": 0.54, "share_of_its_oxygens_on_Hf": 0.54}, "Y": {"effective_coordination_number": 5.2, "oxygen_bond_angstrom": 2.253, "share_of_its_oxygens_on_Si": 0.18, "share_of_its_oxygens_on_Hf": 0.82}}, "Si_O_Si_bridges": 43, "oxygens_on_one_Si": 10, "O_O_bonds": 0}, "structure_from_the_learned_potentials": {"cell_angstrom": [10.5, 10.5, 29.0], "elements": "O O O O O Si Si Si Si O Si Si O O O O O O O O Si Si O O Si Si O O O O Si O O Si Si O O Si O O Si Si Si Si O Si O O O O O O Si Si O O O Si O O O O O Si O O O O O Si O O Hf O Hf Hf Hf Hf O O O O O O O O O O O Hf O O O O O O O O O O O O O O Hf Hf Hf O O O O O Hf Hf Hf O O O O O Hf Hf Hf Hf Hf Hf O Hf O Hf Hf O O O O O Hf Hf O O Hf O O O Y Ba O O O O Y O Ba Ba O O Ba Ba O Ba O", "tags": "01101001111001001110010101100011110000111111101110000111000000000011100122111121112121122122212112121221121221212121121212212222112211112122211211111111111111111", "positions_angstrom": [[1.5, 6.109, 8.347], [10.462, 1.439, 13.938], [8.132, 8.832, 11.067], [9.453, 1.032, 5.02], [9.624, 6.769, 12.12], [4.208, 8.184, 6.025], [9.647, 2.476, 5.815], [7.422, 3.526, 11.835], [9.677, 8.179, 11.388], [4.251, 9.55, 10.539], [8.722, 4.184, 9.027], [3.072, 6.487, 8.214], [7.533, 4.379, 7.716], [8.79, 3.265, 12.674], [8.498, 3.562, 5.402], [2.8, 2.696, 7.339], [1.803, 1.486, 9.375], [0.335, 2.036, 11.489], [4.909, 5.857, 13.618], [9.347, 2.106, 7.378], [7.524, 4.675, 6.13], [10.306, 2.665, 12.93], [7.769, 8.031, 7.459], [10.241, 3.402, 9.321], [6.704, 9.218, 7.489], [0.007, 6.748, 8.702], [6.951, 5.096, 12.121], [3.265, 4.152, 5.255], [8.193, 6.123, 5.746], [9.105, 8.671, 5.219], [0.959, 2.673, 10.137], [6.279, 2.609, 12.456], [8.844, 0.285, 9.518], [5.325, 5.185, 15.108], [9.963, 10.041, 5.532], [0.976, 9.902, 5.012], [5.645, 8.907, 6.304], [2.952, 1.328, 8.204], [4.146, 1.76, 10.776], [2.203, 3.619, 10.694], [5.409, 5.582, 12.095], [3.999, 7.948, 10.898], [7.517, 9.932, 10.056], [3.572, 3.093, 11.556], [9.35, 5.68, 9.125], [2.338, 2.895, 5.783], [6.431, 0.524, 10.614], [3.452, 6.96, 9.726], [7.787, 3.578, 10.213], [3.351, 7.867, 7.378], [0.69, 3.065, 5.65], [9.98, 10.101, 7.154], [4.397, 5.188, 5.893], [4.882, 0.495, 10.075], [6.395, 9.151, 9.088], [5.324, 3.584, 15.012], [5.934, 4.643, 5.69], [2.359, 10.478, 5.627], [3.961, 5.355, 7.461], [3.424, 9.337, 5.205], [2.252, 0.192, 7.259], [2.692, 1.472, 5.032], [4.458, 0.77, 8.468], [8.807, 7.499, 6.352], [10.143, 7.243, 7.215], [4.354, 6.725, 5.278], [10.488, 7.863, 9.907], [1.296, 8.38, 18.227], [4.415, 4.504, 11.396], [9.003, 0.622, 7.935], [7.481, 0.161, 7.506], [3.061, 8.056, 12.167], [3.89, 5.037, 23.559], [5.04, 3.286, 23.984], [7.796, 8.797, 19.868], [7.318, 7.596, 16.469], [1.982, 4.99, 19.656], [1.382, 10.202, 17.121], [10.29, 3.296, 23.988], [5.482, 8.489, 15.982], [3.255, 2.631, 13.038], [10.309, 4.979, 19.208], [2.598, 3.294, 23.935], [1.293, 3.094, 20.357], [5.361, 5.037, 22.17], [8.894, 2.872, 19.51], [10.357, 9.988, 16.048], [5.36, 8.539, 22.168], [10.287, 10.295, 23.983], [5.811, 1.685, 14.319], [7.845, 10.293, 23.933], [7.887, 8.543, 21.976], [5.361, 1.54, 22.165], [6.883, 5.193, 18.414], [2.595, 10.29, 23.93], [0.964, 1.335, 18.364], [1.475, 6.249, 14.861], [2.639, 1.546, 21.975], [4.526, 0.138, 14.231], [2.638, 8.544, 21.971], [6.73, 5.839, 15.514], [5.037, 10.289, 23.98], [5.035, 6.787, 23.983], [7.357, 8.864, 17.973], [10.376, 6.831, 18.43], [1.226, 10.296, 22.457], [2.539, 6.855, 16.282], [7.888, 5.042, 21.978], [10.286, 6.792, 23.984], [9.207, 6.754, 16.877], [7.844, 6.796, 23.934], [3.506, 10.011, 18.534], [6.479, 3.29, 22.458], [10.183, 1.467, 19.915], [1.229, 3.296, 22.46], [9.12, 10.345, 19.672], [6.426, 6.766, 20.419], [7.89, 1.545, 21.977], [6.408, 10.131, 20.386], [7.847, 3.293, 23.935], [5.312, 5.273, 19.647], [3.888, 8.538, 23.556], [9.138, 8.542, 23.561], [8.3, 4.866, 19.833], [6.475, 6.789, 22.459], [9.141, 5.042, 23.562], [2.594, 6.794, 23.926], [3.893, 1.539, 23.559], [1.315, 6.874, 20.328], [4.371, 10.139, 16.296], [6.476, 10.291, 22.458], [0.11, 8.544, 22.171], [2.673, 8.836, 15.99], [6.447, 3.67, 20.368], [2.679, 0.913, 16.187], [3.712, 6.694, 19.455], [9.142, 1.545, 23.562], [2.658, 8.469, 19.779], [0.111, 1.548, 22.172], [2.639, 5.039, 21.973], [1.224, 6.793, 22.455], [8.899, 7.0, 19.742], [7.352, 0.545, 14.052], [0.11, 5.043, 22.169], [2.843, 1.546, 19.692], [6.815, 1.508, 18.741], [8.105, 8.25, 14.804], [4.096, 5.632, 16.076], [5.669, 1.148, 16.38], [3.681, 3.866, 19.302], [9.262, 10.095, 14.251], [0.598, 3.938, 13.486], [2.179, 10.489, 12.99], [9.239, 5.705, 14.393], [5.347, 7.059, 11.351], [1.538, 10.32, 20.406], [1.61, 5.952, 12.206], [6.029, 8.706, 13.424], [10.352, 9.288, 12.353], [2.358, 3.336, 15.397], [1.679, 5.721, 17.741]]}, "structure_after_r2SCAN": {"cell_angstrom": [10.5, 10.5, 29.0], "elements": "O O O O O Si Si Si Si O Si Si O O O O O O O O Si Si O O Si Si O O O O Si O O Si Si O O Si O O Si Si Si Si O Si O O O O O O Si Si O O O Si O O O O O Si O O O O O Si O O Hf O Hf Hf Hf Hf O O O O O O O O O O O Hf O O O O O O O O O O O O O O Hf Hf Hf O O O O O Hf Hf Hf O O O O O Hf Hf Hf Hf Hf Hf O Hf O Hf Hf O O O O O Hf Hf O O Hf O O O Y Ba O O O O Y O Ba Ba O O Ba Ba O Ba O", "tags": "01101001111001001110010101100011110000111111101110000111000000000011100122111121112121122122212112121221121221212121121212212222112211112122211211111111111111111", "positions_angstrom": [[1.5, 6.109, 8.347], [10.422, 1.54, 13.87], [8.138, 8.839, 11.048], [9.453, 1.032, 5.02], [9.685, 6.814, 12.054], [4.208, 8.184, 6.025], [9.647, 2.476, 5.815], [7.442, 3.612, 11.761], [9.702, 8.233, 11.345], [4.252, 9.577, 10.477], [8.764, 4.214, 8.992], [3.072, 6.487, 8.214], [7.533, 4.379, 7.716], [8.77, 3.382, 12.659], [8.498, 3.562, 5.402], [2.8, 2.696, 7.339], [1.79, 1.496, 9.358], [0.31, 2.168, 11.439], [4.832, 5.782, 13.465], [9.347, 2.106, 7.378], [7.524, 4.675, 6.13], [10.286, 2.78, 12.89], [7.769, 8.031, 7.459], [10.303, 3.469, 9.222], [6.704, 9.218, 7.489], [0.017, 6.773, 8.702], [6.975, 5.187, 11.989], [3.265, 4.152, 5.255], [8.193, 6.123, 5.746], [9.105, 8.671, 5.219], [0.983, 2.73, 10.088], [6.253, 2.706, 12.277], [8.844, 0.298, 9.514], [5.441, 5.234, 14.942], [9.963, 10.041, 5.532], [0.976, 9.902, 5.012], [5.645, 8.907, 6.304], [2.952, 1.328, 8.204], [4.132, 1.771, 10.757], [2.248, 3.648, 10.622], [5.419, 5.615, 11.959], [3.994, 7.997, 10.861], [7.516, 9.943, 10.052], [3.64, 3.168, 11.47], [9.344, 5.723, 9.116], [2.338, 2.895, 5.783], [6.432, 0.537, 10.595], [3.423, 6.985, 9.718], [7.858, 3.579, 10.163], [3.351, 7.867, 7.378], [0.69, 3.065, 5.65], [9.98, 10.101, 7.154], [4.397, 5.188, 5.893], [4.885, 0.519, 10.066], [6.405, 9.146, 9.083], [5.637, 3.656, 14.908], [5.934, 4.643, 5.69], [2.359, 10.478, 5.627], [3.961, 5.355, 7.461], [3.424, 9.337, 5.205], [2.252, 0.192, 7.259], [2.692, 1.472, 5.032], [4.458, 0.77, 8.468], [8.807, 7.499, 6.352], [10.143, 7.243, 7.215], [4.354, 6.725, 5.278], [10.5, 7.929, 9.859], [1.113, 9.107, 18.174], [4.481, 4.552, 11.168], [9.003, 0.622, 7.935], [7.481, 0.161, 7.506], [3.081, 8.13, 12.141], [3.856, 5.657, 23.191], [5.006, 3.906, 23.616], [7.823, 9.451, 19.488], [7.193, 7.692, 16.432], [1.969, 5.576, 19.349], [1.256, 10.688, 16.883], [10.256, 3.915, 23.62], [5.033, 8.364, 15.933], [3.39, 2.815, 12.996], [10.35, 5.596, 18.892], [2.564, 3.913, 23.567], [1.267, 3.683, 19.994], [5.327, 5.657, 21.802], [8.898, 3.54, 19.13], [10.176, 10.281, 15.975], [5.326, 9.158, 21.799], [10.253, 10.914, 23.615], [5.75, 1.762, 14.115], [7.811, 10.913, 23.565], [7.853, 9.162, 21.608], [5.327, 2.16, 21.797], [6.883, 5.992, 17.918], [2.561, 10.91, 23.562], [0.981, 1.988, 17.951], [1.932, 6.439, 14.624], [2.605, 2.165, 21.607], [4.503, 0.173, 14.063], [2.604, 9.164, 21.603], [6.782, 6.073, 15.126], [5.003, 10.909, 23.612], [5.001, 7.407, 23.614], [7.159, 9.214, 17.672], [10.432, 7.421, 18.064], [1.192, 10.915, 22.089], [2.986, 7.194, 15.993], [7.854, 5.661, 21.61], [10.252, 7.411, 23.616], [9.158, 7.059, 16.64], [7.81, 7.416, 23.565], [3.495, 10.53, 18.249], [6.445, 3.909, 22.09], [10.186, 2.124, 19.517], [1.195, 3.916, 22.091], [9.065, 11.033, 19.184], [6.461, 7.285, 20.051], [7.856, 2.164, 21.609], [6.411, 10.748, 20.012], [7.813, 3.913, 23.567], [5.284, 5.906, 19.18], [3.854, 9.158, 23.188], [9.104, 9.162, 23.193], [8.289, 5.561, 19.48], [6.441, 7.409, 22.091], [9.107, 5.661, 23.194], [2.56, 7.414, 23.558], [3.859, 2.159, 23.191], [1.338, 7.442, 20.009], [4.263, 10.333, 16.159], [6.442, 10.91, 22.09], [0.076, 9.164, 21.803], [2.47, 9.157, 15.874], [6.459, 4.365, 19.915], [2.667, 1.18, 15.821], [3.743, 7.326, 19.089], [9.108, 2.164, 23.194], [2.639, 9.06, 19.483], [0.077, 2.168, 21.804], [2.605, 5.659, 21.605], [1.19, 7.413, 22.087], [8.94, 7.638, 19.385], [7.286, 0.646, 13.812], [0.076, 5.663, 21.801], [2.838, 2.15, 19.362], [6.798, 2.126, 18.37], [7.94, 8.454, 14.75], [4.304, 5.594, 16.048], [5.636, 1.26, 16.166], [3.661, 4.442, 18.974], [9.161, 10.202, 14.133], [0.593, 4.054, 13.432], [2.146, 10.601, 12.988], [9.253, 5.862, 14.32], [5.352, 7.112, 11.267], [1.471, 11.014, 20.053], [1.687, 6.003, 12.115], [5.949, 8.729, 13.35], [10.356, 9.356, 12.296], [2.378, 3.663, 15.303], [1.782, 6.406, 17.442]]}, "run_times": ["melt and quench of 2 cells with the learned potential PET-MAD, 64 runs (161 atoms): 1,936 to 6,638 s each on 4 vCPUs (AMD EPYC, Intel Xeon).", "r²SCAN relaxation, 128 runs (161 atoms): 107 to 960 s each on 16 vCPUs (AMD EPYC, Intel Xeon).", "HSE06 single point, 4 runs (161 atoms): 423 to 945 s each on 16 vCPUs (AMD EPYC, Intel Xeon)."]}